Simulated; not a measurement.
{"title": "Selective deposition: binding and first reactions of pyridine on β-Si₃N₄(0001) with 6.0 OH and 6.0 NH per nm²", "notation": "py is pyridine.", "series": [{"series": "Selective deposition: pyridine on each surface", "what_changes": "the surface"}, {"series": "Selective deposition: each inhibitor on β-Si₃N₄(0001) with 6.0 OH and 6.0 NH per nm²", "what_changes": "the inhibitor"}], "method": {"slab": "The slab was cut from the bulk crystal, with five atomic planes. Its lowest layers are held at the bulk's places, and their cut bonds are capped with H. Its top was annealed with the learned potential PET-MAD-S 1.6, and r²SCAN+rVV10 then chose among several forms. For this record DFT relaxed all but the 60 held atoms of the slab's 150 (Si₄₅N₆₀H₃₆O₉), in a periodic cell of 13.16 by 13.16 Å at 120° (1.50 nm²) that is 27.5 Å high.", "dft": "Plane-wave PAW DFT, with a cutoff of 540 eV (around which the plane waves fade out), the Γ point alone, Gaussian smearing of 0.01 eV and a dipole correction. Each gas is one molecule in a box, at the same cutoff. Structures were converged on r²SCAN+rVV10's own forces, to 0.03 eV/Å unless a doubt says otherwise, by our optimiser, in which a learned potential only chooses the next point. Each energy is then a single point with a search for lower electronic states, magnetic ones included. The values in HSE06-D3(BJ), optB88-vdW, rev-vdW-DF2 and ωB97M-V are such single points on r²SCAN+rVV10's structures, and not those methods' own minima or saddles.", "search_for_poses": "Poses of the whole molecule were proposed by the learned potential PET-MAD-S 1.6.0 and another learned potential, from 240 starts and by brief heating. DFT relaxed 6 of the lowest. The bound state is the lowest that stayed whole, of those and of the reactions' own starts, and a lower one may exist.", "search_for_reactions": "None of the sorts of reaction that we search suits this molecule and face, so only its binding was calculated. That doesn't show that it can't react.", "states": "All of these are r²SCAN+rVV10's, unless a key names another method. An atom's number is its place in the cell, and a bonded neighbour is any atom within about 1.3 times the sum of the covalent radii, which at a saddle can be a mere contact. An imaginary wavenumber is from DFT's curvature along a direction that the optimiser's model gave, so its size is a lower limit. A slab's gap and edges are those of the whole thin slab at its k-points, surface states and underside included, so they aren't the material's own. Where a molecule has no bound empty level, its LUMO is a state of its box. The dipole is the whole cell's, and is positive where its positive end is on top. Positions are those of the molecule and the atoms that hold it, with the vacuum along +z."}, "known_errors": ["This method's transition states missed our check against measurements: r²SCAN+rVV10 put 18 of 19, mostly of small molecules on silicon and metals, lower against the gas than experiments do, and was off by 0.38 eV on average (76% of their mean size, or 3.7 decades in a rate at 250 °C), and rev-vdW-DF2 by 0.30 eV (59%). A second check judged r²SCAN+rVV10's mean errors by pass marks that we fixed beforehand. Its measurements are mostly of small molecules, and its desorptions mostly of weakly bound ones, near 200 K. The 55 free-energy barriers to desorption from metals were 22% off, mostly too high, which passes, but is no better than guessing one value for all (rev-vdW-DF2 was 30% off, mostly too low, and misses). Without Au and Ag r²SCAN+rVV10's error is 32%, which would miss. The 31 on bare oxides and graphite were 18% off, which passes (rev-vdW-DF2 was 29% off, and misses). The 20 prefactors of desorption were 1.5 decades off, mostly too high, which only just passes, but is no better than guessing one value for all. The 16 free-energy barriers to a first reaction on metals were 26% off, mostly too low, which misses (rev-vdW-DF2 was 26% off, mostly too low, and misses). The 14 free-energy barriers to a layer's decomposition on metals were 51% off, mostly too high, which misses, and is no better than guessing one value for all (rev-vdW-DF2 was 50% off, and misses). The worst was four times too high, in a perfect layer that left its fragments no free site, and 3 more layers gave no value. The 10 chances that a precursor reacts at a collision were 4.2 decades off, too high in 8, which misses, and is no better than guessing one value for all (rev-vdW-DF2 was 4.0 decades off, too high in 8, and misses). About half of those references are our estimates from the dose that saturates a face, whereas the calculation is for its best site. The 12 chances that H₂ or CH₄ reacts at a collision with a metal were 1.6 decades off, too high in 12, which passes (rev-vdW-DF2 was 1.0 decades off, too high in 10, and passes). The 43 full layers' densities were 27% off, which misses. On metals the outcome was right for 42 of 43 molecules that react on heating, and 18 of 27 that leave whole, which misses. Another 5 of its slowest cases hadn't ended. No rate was checked for a precursor of Mo, Ru or Hf, on a native oxide, or for any precursor on a layer.", "In r²SCAN+rVV10, 39 bound states moved by 0.02 eV on average (1% of the binding), and by 0.2 eV at most. The tops of 34 fastest reactions moved by 0.11 eV (11% of the barrier): four were lower by 0.1 to 0.5 eV, and three were higher, the worst by 0.8 and 1.2 eV. Once a slower reaction's top fell by 0.5 eV, which made it the fastest. Both searches share their potentials and their rules for sites, so they can miss the same path.", "Outside the rates, energies are electronic ones, extrapolated to no smearing, with no zero-point, thermal or entropy terms and no spin–orbit coupling. They hold for this slab and coverage, and the slab's size wasn't varied for this case.", "The face is one ideal slab, without steps, defects or impurities other than any that its description names, and it carries one such molecule in each cell.", "These are calculated steps on ideal slabs, and no forecast of whether or where a film grows, even where the methods agree. A rule that we built on such steps called 22 of 50 published cases of selective deposition rightly (44%), where always saying “no selectivity” gets 25.", "The hydroxylated Si₃N₄ slab isn't in its lowest form. The values here count from the slab as it was prepared, unless they say otherwise."], "binding": {"value": {"quantity": "adsorption energy, which is negative where it binds. With its sign turned it's the barrier to desorption, if none lies in the way of adsorption", "eV": {"r²SCAN+rVV10": -0.8, "HSE06-D3(BJ)": -0.83, "optB88-vdW": -0.89, "rev-vdW-DF2": -0.77, "ωB97M-V": -0.76}, "agreement": "The slab's 5 methods with dispersion agree on the sign, and span 0.13 eV, or 16% of r²SCAN+rVV10's value."}, "relaxed_poses_above_the_lowest_in_r²SCAN+rVV10_eV": "0.00, 0.01, 0.01, 0.09, 0.09, 0.27. These are the relaxations' own energies, before any search for a lower magnetic state.", "held_by": "1 hydrogen bond between its N and the face's H", "shortest_distances_Å": {"its N to the face's H": 1.6}, "states": {"the surface alone": {"bonded_neighbours_Å": {"O135": "H138 0.97, Si87 1.63", "H138": "O135 0.97"}, "bader_charges_e": {"O135": -1.46, "H138": 0.61}, "gap_eV": {"r²SCAN+rVV10": 4.69, "HSE06-D3(BJ)": 5.07}, "band_edges_from_the_vacuum_eV": {"r²SCAN+rVV10": {"highest_filled": -6.61, "lowest_empty": -1.92}, "HSE06-D3(BJ)": {"highest_filled": -7.25, "lowest_empty": -2.17}}, "dipole_e_Å": -1.2}, "the free molecule": {"bonded_neighbours_Å": {"N154": "C153 1.33, C155 1.33"}, "bader_charges_e": {"N154": -1.24}, "homo_lumo_gap_eV": {"r²SCAN+rVV10": 4.56, "HSE06-D3(BJ)": 5.78}}, "the bound molecule": {"bonded_neighbours_Å": {"O135": "H138 1.02, Si87 1.62", "H138": "O135 1.02", "N154": "C153 1.34, C155 1.34"}, "bader_charges_e": {"O135": -1.52, "H138": 0.64, "N154": -1.3, "sum over the atoms from the gas": 0.09}, "gap_eV": {"r²SCAN+rVV10": 3.6, "HSE06-D3(BJ)": 4.63}, "dipole_e_Å": -0.49}}, "vibrations": {"method": "r²SCAN+rVV10, harmonic, with imaginary wavenumbers written as negative", "moving_atoms": "C5H6N", "zero_point_energy_less_the_reactants_eV": 0.02, "wavenumbers_per_cm": [3196, 3190, 3170, 3156, 3143, 2514, 1637, 1616, 1519, 1481, 1389, 1329, 1240, 1236, 1176, 1093, 1092, 1059, 1045, 1031, 1025, 1007, 967, 901, 768, 720, 664, 638, 417, 385, 122, 90, 74, 60, 36, 23]}, "positions_Å": "Si87 1.55 17.40 13.03; O135 2.08 16.54 14.30; H138 2.38 17.06 15.12; C151 4.63 19.63 17.82; C152 3.33 19.97 17.47; C153 2.60 19.09 16.70; N154 3.08 17.91 16.29; C155 4.33 17.58 16.63; C156 5.15 18.41 17.39; H157 5.24 20.30 18.41; H158 2.90 20.91 17.78; H159 1.59 19.33 16.37; H160 4.69 16.62 16.28; H161 6.16 18.11 17.62"}, "rates": {"about": "Rates are by transition-state theory, from each named method's energies on r²SCAN+rVV10's structures, with a value for each temperature. The spread is the range of the methods' logarithms. rev-vdW-DF2 and optB88-vdW are close kin, so their agreement shows little. Gases are ideal, with their translation, rigid rotation, symmetry number and spin. Calculated vibrations are r²SCAN+rVV10's harmonic ones, of the whole molecule and of the surface's light atoms that it engages. A small imaginary one counts as real, and any under 50 cm⁻¹ is raised to that. Every site is taken to cover 0.2 nm², to match the calculated one, to ignore its neighbours and to trap each molecule that strikes it while it's empty. Desorption follows from that by detailed balance. “At once” marks a constant over kT/h, about 10¹³ s⁻¹, where this theory fails and no spread is given. Tunnelling, other conformers and a weakly bound molecule's free gliding are left out, so the spread isn't the whole error. These are single steps on an ideal face, and not rates of growth.", "celsius": [150, 250, 350, 450], "gas_pressure_Pa": 10, "log10_collisions_with_a_site_per_second": [4.5, 4.4, 4.4, 4.3], "the_whole_molecule": {"vibrations": "calculated", "entropy_of_adsorption_J_per_mol_K_at_250_C_and_1_bar": -157, "desorption": {"log10_prefactor_per_second_at_250_C": 16.4, "arrhenius_activation_energy_eV_at_250_C": {"r²SCAN+rVV10": 0.7, "rev-vdW-DF2": 0.68, "optB88-vdW": 0.79, "HSE06-D3(BJ)": 0.73, "ωB97M-V": 0.67}, "log10_rate_constant_per_second": {"r²SCAN+rVV10": [8.0, 9.6, 10.7, 11.4], "rev-vdW-DF2": [8.3, 9.9, 10.9, 11.6], "optB88-vdW": [6.9, 8.8, 10.0, 10.8], "HSE06-D3(BJ)": [7.6, 9.3, 10.4, 11.2], "ωB97M-V": [8.4, 9.9, 10.9, 11.7], "spread": [1.5, 1.1, 0.9, 0.9]}}, "log10_share_of_sites_taken_if_it_did_not_react": {"r²SCAN+rVV10": [-3.5, -5.2, -6.3, -7.1], "rev-vdW-DF2": [-3.8, -5.4, -6.5, -7.3], "optB88-vdW": [-2.5, -4.3, -5.6, -6.5], "HSE06-D3(BJ)": [-3.2, -4.9, -6.1, -6.9], "ωB97M-V": [-3.9, -5.5, -6.6, -7.3], "spread": [1.4, 1.2, 1.0, 0.8]}}}, "notes_on_the_results": {"doubts": ["The crystal's own narrow channels run straight through the slab, to its held back. Its lowest empty level lies at its back."]}, "run_times": ["placing of the adsorbate's starts, by geometry alone: 5 s on 4 vCPUs (AMD EPYC).", "relaxations with a learned potential, and not DFT, 2 runs (161 atoms): 1 to 49 s each on one shared H100.", "anneals by molecular dynamics, and relaxations with a learned potential, and not DFT (161 atoms): 40 s on one shared H100.", "search for poses with the learned potential PET-MAD-S 1.6.0 and D3 (161 atoms): 1,716 s on 16 vCPUs (AMD EPYC).", "r²SCAN+rVV10 relaxation, with the learned potential PET-MAD choosing the steps, 8 runs (150 to 161 atoms): 41 to 74 s each on 16 vCPUs (AMD EPYC, Intel Xeon).", "r²SCAN+rVV10 single point, with a search for lower electronic states, 3 runs (150 to 161 atoms): 51 to 112 s each on 16 vCPUs (AMD EPYC, Intel Xeon).", "r²SCAN+rVV10 relaxation of a molecule in the DFT code, with the learned potential PET-MAD choosing the steps (11 atoms): 21 s on 8 vCPUs (AMD EPYC).", "r²SCAN+rVV10 single point of a molecule in the DFT code, with a search for lower electronic states (11 atoms): 37 s on 8 vCPUs (AMD EPYC).", "r²SCAN+rVV10 force constants by finite differences in the DFT code, 2 runs (150 to 161 atoms): 69 to 676 s each on 16 vCPUs (AMD EPYC).", "r²SCAN+rVV10 force constants by finite differences in the DFT code (11 atoms): 182 s on 8 vCPUs (AMD EPYC).", "rev-vdW-DF2 single point, with a search for lower electronic states, 2 runs (150 to 161 atoms): 35 to 40 s each on 16 vCPUs (AMD EPYC).", "optB88-vdW single point, with a search for lower electronic states, 2 runs (150 to 161 atoms): 40 to 47 s each on 16 vCPUs (AMD EPYC).", "HSE06-D3(BJ) single point, with a search for lower electronic states, 2 runs (150 to 161 atoms): 20 to 21 s each on one H200.", "ωB97M-V single point, with a search for lower electronic states, 2 runs (150 to 161 atoms): 34 to 39 s each on one H200.", "rev-vdW-DF2 single point of a molecule in the DFT code, with a search for lower electronic states (11 atoms): 18 s on 8 vCPUs (AMD EPYC).", "optB88-vdW single point of a molecule in the DFT code, with a search for lower electronic states (11 atoms): 22 s on 8 vCPUs (AMD EPYC).", "HSE06-D3(BJ) single point of a molecule in the DFT code, with a search for lower electronic states (11 atoms): 22 s on 8 vCPUs (AMD EPYC).", "ωB97M-V single point of a molecule in the DFT code, with a search for lower electronic states (11 atoms): 49 s on 8 vCPUs (AMD EPYC)."]}